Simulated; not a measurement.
{"formula": "GeO2", "space_group": "P4_2/mnm", "property": "relaxed structure and ground state", "method": {"name": "r²SCAN", "program": "dft", "in_general": "The crystal is relaxed with density functional theory in a plane-wave PAW code, using r²SCAN, a meta-GGA functional, with spin. DFT starts from a learned potential's guess (PET-MAD or PET-OMat) where that lies near the starting structure, and from the starting structure too where the guess goes far. A few collinear magnetic orders are tried wherever a moment survives, and the relaxation keeps the starting symmetry unless such an order lowers it. All this is at 0 K, for perfectly ordered crystals, without zero-point energy, spin–orbit coupling, a Hubbard U or long-range dispersion forces."}, "structure": {"cell": {"a": 4.411, "c": 2.87}, "sites": [["Ge", "2a", 0, 0, 0], ["O", "4f", 0.306, 0.306, 0]], "relaxed_in": "r²SCAN", "starting_structure": "a measured one from the Crystallography Open Database", "before_relaxation": {"space_group": "P4_2/mnm", "cell": {"a": 4.397, "c": 2.863}, "sites": [["Ge", "2a", 0, 0, 0], ["O", "4f", 0.3063, 0.3063, 0]]}}, "values": {"volume_Å3_per_atom": 9.31, "density_g_per_cm3": 6.22, "formation_energy_eV_per_atom": -1.818, "cohesive_energy_eV_per_atom": 5.0, "band_gap_eV": 2.51, "least_direct_gap_eV": 2.51, "magnetic_order": "none"}, "measured": ["Measured at an unlisted temperature: a = 4.397 Å and c = 2.863 Å (Haines et al., Physics and Chemistry of Minerals, 2000; COD 9006849). The relaxed volume is 0.9% larger. In the measured cell, the relaxed fractional coordinates put every atom within 0.01 Å of its measured place."], "notes_on_the_results": {"notes": ["Relaxed GeO₂: space group P4_2/mnm, 6 atoms in the primitive cell, 9.31 Å³ per atom, 6.22 g/cm³", "Neighbours: Ge has 6 O (4 at 1.88 and 2 at 1.91 Å) [GeO₆ octahedron, angles 80 to 100°]. O has 3 Ge (2 at 1.88 and 1 at 1.91 Å). The shortest Ge–Ge distance is 2.87 Å.", "Formation energy: −1.818 eV per atom, from Ge (space group Fd-3m) and O₂ molecules.", "Magnetism: no moments survive from a start with parallel spins.", "Band gap (r²SCAN): 2.51 eV, direct, at Γ."]}, "run_times": {"this_calculation": ["r²SCAN single point, 2 runs (6 atoms): 5 s (648 k-points) and 9 s (160 k-points, spin-polarised) on 4 vCPUs.", "r²SCAN relaxation (6 atoms, 160 k-points, 5 steps): 5 s on 4 vCPUs (AMD EPYC).", "r²SCAN single point with band energies, 2 runs (6 atoms, 160 k-points): 1 s (bands at 3 k-points) and 5 s (bands at 118 k-points) on 4 vCPUs.", "Together these used 1.7 vCPU-minutes."]}}